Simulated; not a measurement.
{"material": "P6₃/mmc V₂AlC(0001) on P6₃/mmc ZrNi₃(0001)", "family": "joints between two conductors", "design": {"substrate": "ZrNi3", "film": "V2AlC", "fit": 1}, "method": "One abrupt interface between two stoichiometric slabs in vacuum, at 0 K, with the film strained to the substrate. Indices are on the axes of each space group's standard setting. Each crystal was relaxed beforehand in r²SCAN+rVV10 in VASP. The learned potential PET-MAD ranked its faces and endings, and with D3 chose the arrangement, and but for magnetic metals and some other magnets set the film's thinning and inner displacements and each slab's far face, which DFT holds as they are. r²SCAN+rVV10 in our DFT code (PAW, 480 eV, dipole correction) relaxed up to 6 Å on each side of the interface, and the same atoms of each slab alone, for up to three pairs of endings. The values are those of the pair with the highest work of separation less the cost of its two cuts, which is the potential's less what the bare slabs gain in DFT.", "check_against_measurements": {"summary": "The works were compared with published values for 30 pairs. The 6 pairs of solid elements, whose values rest on estimated surface energies, were 0.27 J/m² off (root mean square), but the 24 of a metal on a carbide, nitride or boride, mostly measured as liquid drops and then raised by 28% (the median by which the solid metals' calculated surface energies exceed their liquids' measured surface tensions), were 1.3 J/m² too high on average, and their differences hardly beat predicting none (1.15 against 1.26 J/m²). The work functions of 41 faces, nearly all of elements, were 0.31 eV off, and 0.11 eV too low on average. Works between other compounds, and the distance, are unchecked. About a fifth of the library was added after this comparison: most of its magnets, ordered alloys and semimetals, every crystal of over 24 atoms, and those with Pr, Nd or a noble gas.", "properties": {"work of separation": {"bar": "missed, with an error in a change of 1.18 J/m², against a bar of 0.45 and 1.44 for predicting no change", "least_change_taken_as_resolved": "1.45 J/m²"}, "contact potential": {"bar": "missed, with an error in a change of 0.41 eV, against a bar of 0.30 and 0.82 for predicting no change", "least_change_taken_as_resolved": "0.45 eV"}}}, "warnings": ["Nothing tests how far the two crystals would react in time, or whether this interface could be grown. Other faces, endings or oxygen contents can give very different values."], "substrate": {"formula": "ZrNi3", "space_group": "P6_3/mmc", "lattice_lengths_A": [5.248, 5.248, 4.263], "face": "(0001)", "cells_in_the_ending": 1, "outer_planes_before_relaxing": "ZrNi₃, ZrNi₃ at 2.1 Å", "on_the_relaxed_bare_face": "each element's outermost atom lies at a depth of 0.0 Å for Zr and 0.0 Å for Ni", "bare_work_function_eV": 4.71}, "film": {"formula": "V2AlC", "space_group": "P6_3/mmc", "lattice_lengths_A": [2.88, 2.88, 13.097], "face": "(0001)", "cells_in_the_ending": 1, "outer_planes_before_relaxing": "V, C at 1.1 Å, V at 2.3 Å", "on_the_relaxed_bare_face": "each element's outermost atom lies at a depth of 0.0 Å for V, 1.0 Å for C and 4.3 Å for Al", "note": "The lattice lengths are the unstrained crystal's, and the bare levels the strained film's.", "bare_work_function_eV": 4.87}, "fit": "13 cells of V₂AlC(0001) on 4 of ZrNi₃(0001), with [2-750] along [11-20], in 95.4 Å² and 200 atoms; the film is strained by +1.1% and +1.1% in the plane and −0.7% along its normal", "values": {"work_of_separation_J_per_m2": 4.62, "shortest_distance_across_A": 2.31, "contact_potential_eV": 0.16}, "standard_errors": {}, "definitions": {"work_of_separation_J_per_m2": "The energy to part the interface into two relaxed slabs, with the film still strained.", "shortest_distance_across_A": "The shortest distance between an atom of the substrate and one of the film.", "contact_potential_eV": "The film's work function less the substrate's, on the bare faces that join."}, "search": ["the learned potential PET-MAD, with D3's dispersion, relaxed 32 placings of 2 pairs of endings, and has a work of separation of 5.24 J/m² for this one", "ZrNi₃ ends, before relaxing and in one cell of its face, in ZrNi₃, ZrNi₃ at 2.1 Å", "V₂AlC ends, before relaxing and in one cell of its face, in V, C at 1.1 Å, V at 2.3 Å"], "other_endings": ["in the same DFT with V₂AlC ending in Al, V at 2.1 Å, which ranks 0.70 J/m² behind: contact potential −0.46 eV and work of separation 3.87 J/m², with a bare work function of 4.24 eV for V₂AlC and Al–Ni nearest across (its joined cell's furthest atom, of Al, moved 0.35 Å)"], "bonding": "shortest distance across 2.31 Å (V–Ni, the film's atom first); contacts within 1.17 times their covalent radii and 0.7 Å of both atoms' shortest: V–Ni 27.2 per nm² at 2.31–3.06 Å, V–Zr 7.3 per nm² at 2.68–3.13 Å", "structure": {"cell_A": [[10.497, 0.0, 0.0], [-5.248, 9.09, 0.0], [0.0, 0.0, 38.4]], "symbols": "Zr Ni Ni Ni Zr Ni Ni Ni Zr Ni Ni Ni Zr Ni Ni Ni Zr Ni Ni Ni Zr Ni Ni Ni Zr Ni Ni Ni Zr Ni Ni Ni Zr Ni Ni Ni Zr Ni Ni Ni Zr Ni Ni Ni Zr Ni Ni Ni Zr Ni Ni Ni Zr Ni Ni Ni Zr Ni Ni Ni Zr Ni Ni Ni Zr Ni Ni Ni Zr Ni Ni Ni Zr Ni Ni Ni Zr Ni Ni Ni Zr Ni Ni Ni Zr Ni Ni Ni Zr Ni Ni Ni Zr Ni Ni Ni Al V C V Al V C V Al V C V Al V C V Al V C V Al V C V Al V C V Al V C V Al V C V Al V C V Al V C V Al V C V Al V C V Al V C V Al V C V Al V C V Al V C V Al V C V Al V C V Al V C V Al V C V Al V C V Al V C V Al V C V Al V C V Al V C V", "substrate_atoms": 96, "positions_from_the_learned_potential_A": [[0.0, 3.03, 7.31], [1.3, 0.75, 7.36], [2.62, 3.05, 7.36], [3.95, 0.75, 7.36], [2.62, 1.52, 9.43], [1.39, 3.83, 9.42], [0.0, 1.43, 9.41], [-1.39, 3.83, 9.42], [0.0, 3.03, 11.54], [1.22, 0.7, 11.55], [2.62, 3.14, 11.56], [4.03, 0.7, 11.55], [2.64, 1.52, 13.67], [1.4, 3.84, 13.69], [0.0, 1.44, 13.68], [-1.4, 3.83, 13.69], [-0.0, 3.05, 15.85], [1.23, 0.74, 15.76], [2.64, 3.16, 15.81], [4.08, 0.66, 15.78], [2.77, 1.48, 17.73], [1.43, 3.77, 18.07], [0.14, 1.55, 18.05], [-1.48, 3.86, 18.09], [-2.62, 7.58, 7.31], [-1.33, 5.29, 7.36], [-0.0, 7.6, 7.36], [1.33, 5.3, 7.36], [-0.0, 6.06, 9.43], [-1.24, 8.38, 9.42], [-2.62, 5.97, 9.41], [-4.01, 8.38, 9.42], [-2.62, 7.58, 11.54], [-1.41, 5.25, 11.55], [0.0, 7.69, 11.56], [1.41, 5.25, 11.55], [0.0, 6.05, 13.68], [-1.21, 8.38, 13.66], [-2.63, 5.94, 13.66], [-4.03, 8.4, 13.66], [-2.63, 7.56, 15.74], [-1.46, 5.23, 15.79], [0.03, 7.66, 15.79], [1.44, 5.23, 15.81], [-0.05, 5.95, 17.74], [-1.26, 8.2, 17.93], [-2.77, 6.01, 17.95], [-3.92, 8.44, 17.86], [5.25, 3.03, 7.31], [6.54, 0.75, 7.36], [7.87, 3.05, 7.36], [9.2, 0.75, 7.36], [7.87, 1.52, 9.43], [6.64, 3.83, 9.42], [5.25, 1.43, 9.41], [3.86, 3.83, 9.42], [5.25, 3.03, 11.54], [6.47, 0.7, 11.55], [7.87, 3.14, 11.56], [9.28, 0.7, 11.55], [7.88, 1.52, 13.67], [6.63, 3.83, 13.68], [5.26, 1.42, 13.68], [3.86, 3.83, 13.69], [5.25, 3.01, 15.85], [6.47, 0.67, 15.81], [7.85, 3.16, 15.81], [9.31, 0.74, 15.8], [7.88, 1.54, 17.76], [6.49, 3.85, 18.07], [5.31, 1.29, 18.06], [3.92, 3.85, 18.08], [2.63, 7.58, 7.31], [3.92, 5.29, 7.36], [5.25, 7.6, 7.36], [6.58, 5.3, 7.36], [5.25, 6.06, 9.43], [4.01, 8.38, 9.42], [2.62, 5.97, 9.41], [1.24, 8.38, 9.42], [2.62, 7.58, 11.54], [3.84, 5.25, 11.55], [5.25, 7.69, 11.56], [6.66, 5.25, 11.55], [5.24, 6.06, 13.67], [4.01, 8.39, 13.68], [2.62, 5.97, 13.69], [1.24, 8.37, 13.68], [2.64, 7.59, 15.85], [3.82, 5.24, 15.81], [5.25, 7.74, 15.77], [6.61, 5.23, 15.78], [5.16, 6.17, 17.73], [4.1, 8.51, 18.05], [2.56, 6.03, 18.07], [1.28, 8.26, 18.07], [5.19, 0.93, 31.09], [4.78, 2.56, 28.89], [6.4, 2.1, 27.78], [5.18, 0.93, 26.67], [4.78, 2.56, 24.53], [5.16, 0.96, 22.38], [6.39, 2.11, 21.29], [4.8, 2.57, 20.11], [3.17, 3.03, 31.09], [2.76, 4.66, 28.89], [4.38, 4.2, 27.78], [3.17, 3.03, 26.67], [2.76, 4.66, 24.53], [3.17, 3.03, 22.37], [4.36, 4.18, 21.29], [2.76, 4.67, 20.16], [2.36, 0.23, 31.09], [1.96, 1.86, 28.89], [3.57, 1.4, 27.78], [2.36, 0.23, 26.67], [1.96, 1.86, 24.53], [2.35, 0.22, 22.35], [3.54, 1.43, 21.25], [1.86, 1.92, 20.23], [1.15, 5.13, 31.09], [0.74, 6.76, 28.89], [2.36, 6.29, 27.78], [1.15, 5.13, 26.67], [0.74, 6.76, 24.53], [1.14, 5.12, 22.38], [2.37, 6.28, 21.31], [0.81, 6.8, 20.22], [0.35, 2.33, 31.09], [-0.06, 3.96, 28.89], [1.55, 3.5, 27.78], [0.34, 2.33, 26.67], [-0.06, 3.96, 24.53], [0.34, 2.32, 22.39], [1.54, 3.52, 21.31], [-0.06, 3.94, 20.15], [4.79, 8.62, 31.09], [9.63, 1.16, 28.89], [0.74, 0.7, 27.78], [4.78, 8.62, 26.67], [9.63, 1.16, 24.53], [4.78, 8.59, 22.37], [0.72, 0.67, 21.26], [9.6, 1.15, 20.19], [-0.87, 7.23, 31.09], [-1.27, 8.86, 28.89], [0.34, 8.39, 27.78], [-0.87, 7.22, 26.67], [-1.27, 8.85, 24.53], [-0.89, 7.24, 22.36], [0.32, 8.41, 21.29], [-1.25, 8.92, 20.15], [-1.67, 4.43, 31.09], [-2.08, 6.06, 28.89], [-0.47, 5.59, 27.78], [-1.68, 4.43, 26.67], [-2.08, 6.06, 24.53], [-1.65, 4.43, 22.38], [-0.44, 5.6, 21.27], [-2.03, 6.06, 20.15], [8.02, 1.63, 31.09], [7.61, 3.26, 28.89], [-1.28, 2.8, 27.78], [8.01, 1.63, 26.67], [7.61, 3.26, 24.53], [8.01, 1.63, 22.39], [-1.27, 2.79, 21.29], [7.62, 3.26, 20.2], [1.96, 7.93, 31.09], [6.8, 0.46, 28.89], [3.17, 9.09, 27.78], [1.95, 7.92, 26.67], [6.8, 0.46, 24.53], [1.95, 7.92, 22.4], [3.15, 9.07, 21.28], [6.78, 0.47, 20.21], [-3.69, 6.53, 31.09], [-4.1, 8.16, 28.89], [-2.49, 7.69, 27.78], [-3.7, 6.53, 26.67], [-4.1, 8.16, 24.53], [-3.67, 6.54, 22.36], [-2.48, 7.7, 21.19], [-4.14, 8.13, 20.13], [6.0, 3.73, 31.09], [5.59, 5.36, 28.89], [7.2, 4.89, 27.78], [5.99, 3.73, 26.67], [5.59, 5.36, 24.53], [6.0, 3.73, 22.39], [7.25, 4.9, 21.28], [5.62, 5.25, 20.23], [3.98, 5.83, 31.09], [3.57, 7.46, 28.89], [5.18, 6.99, 27.78], [3.97, 5.83, 26.67], [3.57, 7.46, 24.53], [3.98, 5.83, 22.37], [5.18, 6.96, 21.24], [3.54, 7.44, 20.13]], "relaxed_positions_A": [[0.0, 3.03, 7.31], [1.3, 0.75, 7.36], [2.62, 3.05, 7.36], [3.95, 0.75, 7.36], [2.62, 1.52, 9.43], [1.39, 3.83, 9.42], [0.0, 1.43, 9.41], [-1.39, 3.83, 9.42], [0.0, 3.03, 11.54], [1.22, 0.7, 11.55], [2.62, 3.14, 11.56], [4.03, 0.7, 11.55], [2.64, 1.52, 13.65], [1.4, 3.84, 13.69], [0.0, 1.44, 13.68], [-1.4, 3.83, 13.69], [-0.0, 3.05, 15.84], [1.25, 0.75, 15.77], [2.63, 3.16, 15.81], [4.07, 0.67, 15.79], [2.77, 1.51, 17.78], [1.43, 3.78, 18.07], [0.14, 1.55, 18.03], [-1.48, 3.85, 18.08], [-2.62, 7.58, 7.31], [-1.33, 5.29, 7.36], [-0.0, 7.6, 7.36], [1.33, 5.3, 7.36], [-0.0, 6.06, 9.43], [-1.24, 8.38, 9.42], [-2.62, 5.97, 9.41], [-4.01, 8.38, 9.42], [-2.62, 7.58, 11.54], [-1.41, 5.25, 11.55], [0.0, 7.69, 11.56], [1.41, 5.25, 11.55], [0.01, 6.05, 13.66], [-1.21, 8.38, 13.67], [-2.63, 5.95, 13.67], [-4.03, 8.4, 13.67], [-2.62, 7.57, 15.76], [-1.44, 5.24, 15.8], [0.03, 7.65, 15.79], [1.43, 5.25, 15.82], [-0.04, 5.96, 17.78], [-1.24, 8.23, 17.93], [-2.75, 6.0, 17.93], [-3.91, 8.45, 17.88], [5.25, 3.03, 7.31], [6.54, 0.75, 7.36], [7.87, 3.05, 7.36], [9.2, 0.75, 7.36], [7.87, 1.52, 9.43], [6.64, 3.83, 9.42], [5.25, 1.43, 9.41], [3.86, 3.83, 9.42], [5.25, 3.03, 11.54], [6.47, 0.7, 11.55], [7.87, 3.14, 11.56], [9.28, 0.7, 11.55], [7.88, 1.52, 13.66], [6.63, 3.83, 13.68], [5.26, 1.42, 13.69], [3.86, 3.84, 13.69], [5.25, 3.01, 15.84], [6.46, 0.67, 15.8], [7.85, 3.17, 15.8], [9.32, 0.73, 15.8], [7.89, 1.54, 17.75], [6.49, 3.84, 18.05], [5.32, 1.3, 18.07], [3.92, 3.88, 18.07], [2.63, 7.58, 7.31], [3.92, 5.29, 7.36], [5.25, 7.6, 7.36], [6.58, 5.3, 7.36], [5.25, 6.06, 9.43], [4.01, 8.38, 9.42], [2.62, 5.97, 9.41], [1.24, 8.38, 9.42], [2.62, 7.58, 11.54], [3.84, 5.25, 11.55], [5.25, 7.69, 11.56], [6.66, 5.25, 11.55], [5.24, 6.06, 13.65], [4.02, 8.39, 13.68], [2.62, 5.97, 13.69], [1.24, 8.38, 13.69], [2.65, 7.6, 15.83], [3.83, 5.25, 15.81], [5.26, 7.74, 15.77], [6.61, 5.24, 15.78], [5.19, 6.18, 17.76], [4.11, 8.51, 18.05], [2.57, 6.03, 18.06], [1.31, 8.26, 18.04], [5.17, 0.92, 31.11], [4.76, 2.55, 28.91], [6.37, 2.08, 27.8], [5.16, 0.92, 26.68], [4.76, 2.55, 24.54], [5.15, 0.94, 22.38], [6.38, 2.09, 21.28], [4.78, 2.57, 20.12], [3.15, 3.02, 31.11], [2.74, 4.65, 28.91], [4.36, 4.18, 27.8], [3.15, 3.02, 26.68], [2.74, 4.65, 24.54], [3.16, 3.01, 22.4], [4.34, 4.17, 21.31], [2.74, 4.64, 20.19], [2.34, 0.22, 31.11], [1.94, 1.85, 28.91], [3.55, 1.38, 27.8], [2.34, 0.22, 26.68], [1.93, 1.85, 24.54], [2.34, 0.21, 22.38], [3.53, 1.41, 21.25], [1.85, 1.9, 20.26], [1.13, 5.11, 31.11], [0.72, 6.74, 28.91], [2.34, 6.28, 27.8], [1.13, 5.11, 26.68], [0.72, 6.74, 24.54], [1.12, 5.11, 22.4], [2.35, 6.27, 21.32], [0.79, 6.78, 20.25], [0.32, 2.32, 31.11], [-0.08, 3.95, 28.91], [1.53, 3.48, 27.8], [0.32, 2.32, 26.68], [-0.08, 3.95, 24.54], [0.31, 2.31, 22.41], [1.52, 3.5, 21.32], [-0.08, 3.92, 20.16], [4.77, 8.61, 31.11], [9.61, 1.15, 28.91], [0.72, 0.69, 27.8], [4.76, 8.61, 26.68], [9.6, 1.15, 24.54], [4.75, 8.58, 22.38], [0.7, 0.66, 21.28], [9.59, 1.14, 20.19], [-0.89, 7.21, 31.11], [-1.29, 8.84, 28.91], [0.32, 8.38, 27.8], [-0.89, 7.21, 26.68], [-1.3, 8.84, 24.54], [-0.9, 7.22, 22.38], [0.31, 8.4, 21.29], [-1.28, 8.89, 20.17], [-1.69, 4.42, 31.11], [-2.1, 6.04, 28.91], [-0.49, 5.58, 27.8], [-1.7, 4.41, 26.68], [-2.1, 6.04, 24.54], [-1.68, 4.42, 22.39], [-0.46, 5.58, 21.27], [-2.07, 6.05, 20.17], [8.0, 1.62, 31.11], [7.59, 3.25, 28.91], [-1.3, 2.78, 27.8], [7.99, 1.62, 26.68], [7.59, 3.25, 24.54], [7.99, 1.61, 22.4], [-1.29, 2.77, 21.29], [7.6, 3.25, 20.2], [1.94, 7.91, 31.11], [6.78, 0.45, 28.91], [3.15, 9.08, 27.8], [1.93, 7.91, 26.68], [6.78, 0.45, 24.54], [1.94, 7.91, 22.41], [3.14, 9.07, 21.28], [6.77, 0.45, 20.21], [-3.71, 6.51, 31.11], [-4.12, 8.14, 28.91], [-2.51, 7.68, 27.8], [-3.72, 6.51, 26.68], [-4.12, 8.14, 24.54], [-3.7, 6.52, 22.38], [-2.51, 7.69, 21.23], [-4.15, 8.13, 20.16], [5.98, 3.72, 31.11], [5.57, 5.35, 28.91], [7.18, 4.88, 27.8], [5.97, 3.72, 26.68], [5.57, 5.35, 24.54], [5.98, 3.71, 22.4], [7.22, 4.89, 21.28], [5.57, 5.25, 20.25], [3.96, 5.81, 31.11], [3.55, 7.44, 28.91], [5.16, 6.98, 27.8], [3.95, 5.81, 26.68], [3.55, 7.44, 24.54], [3.96, 5.82, 22.4], [5.16, 6.95, 21.25], [3.51, 7.43, 20.14]], "largest_force_eV_per_A": 0.022}, "run_times": ["structure search with the learned potential PET-MAD and D3 (200 atoms): 214 s on 16 vCPUs (AMD EPYC).", "r²SCAN+rVV10 relaxation of a slab in our DFT code, 5 runs (96 to 200 atoms): 43 to 778 s each on 16 vCPUs (AMD EPYC, Intel Xeon).", "r²SCAN+rVV10 single point of a slab in our DFT code, 2 runs (200 atoms): 283 to 312 s each on 60 vCPUs (Intel Xeon).", "r²SCAN+rVV10 single point of a slab in our DFT code, 3 runs (96 to 104 atoms): 46 to 142 s each on 16 vCPUs (AMD EPYC, Intel Xeon)."]}